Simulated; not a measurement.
{"formula": "Y3AgAl", "space_group": "Cmcm", "property": "plasma frequency and Fermi velocity", "method": {"name": "r²SCAN", "program": "The DFT code and BoltzTraP2 26.3.1", "known_error": "In our tests on 28 metals, its plasma frequencies missed the measured ones by 13% in the median and were mostly too high, most of all in the magnets Fe and FeSn, at 1.7 and 2.6 times the measured."}, "notes": ["BoltzTraP2 interpolated the bands from 6318 irreducible k-points. The sums over the Fermi surface are at 300 K, without spin–orbit coupling. The plasma frequency is Drude's, unscreened. All electrons are taken to have one mean free path λ, which isn't calculated. Correlations that make electrons heavier are left out.", "These are the figures of the magnetic order that is given, and can change much with that order.", "The remaining notes are on the crystal's structure and ground state.", "r²SCAN can give a metal moments that are too large, or that the real one lacks, and can choose the wrong order."], "values": {"plasma_frequency_eV": 1.82, "rms_fermi_velocity_1e5_m_per_s": 2.15, "resistivity_times_mean_free_path_1e-16_ohm_m2": 36.1, "lowest_plasma_frequency_eV": 1.24, "highest_plasma_frequency_eV": 2.05, "resistivity_times_mean_free_path_along_best_axis_1e-16_ohm_m2": 29.5, "resistivity_times_mean_free_path_along_worst_axis_1e-16_ohm_m2": 59.8}, "structure": {"cell": {"a": 5.154, "b": 19.497, "c": 5.191}, "sites": [["Y", "4c", 0, 0.0639, 0.25], ["Y", "4c", 0, 0.2491, 0.25], ["Y", "4c", 0, 0.4337, 0.25], ["Ag", "4c", 0, 0.6573, 0.25], ["Al", "4c", 0, 0.8432, 0.25]], "relaxed_in": "r²SCAN", "starting_structure": "a calculated one from the Alexandria database"}, "ground_state": {"method": "r²SCAN", "program": "dft", "energy_above_hull_meV_per_atom": 38, "magnetic_order": "antiferromagnetic"}, "notes_on_the_results": {"notes": ["The plasma frequency is 2.05 eV along a, 2.04 along c and 1.24 along b, with a root mean square of 1.82. On their own k-mesh, these sums have 0.71 states per eV and atom at the Fermi level.", "The resistivity times λ is 29.5 × 10⁻¹⁶ Ω m² along c, 30.8 along a and 59.8 along b, with a harmonic mean of 36.1."]}, "run_times": {"this_property": ["r²SCAN single point with band energies, 24 runs (20 atoms, 192 k-points, spin-polarised): from 69 s (bands at 117 k-points) to 7.2 min (bands at 560 k-points) on 16 vCPUs, summing to 71 min.", "BoltzTraP2, band interpolation and Boltzmann transport, 5 runs (20 atoms, 20 bands): from 3 s (117 irreducible k-points) to 29 s (2,242 irreducible k-points) on 4 vCPUs (AMD EPYC), summing to 51 s.", "BoltzTraP2, band interpolation and Boltzmann transport (20 atoms, 20 bands, 6,318 irreducible k-points): 1.9 min on 32 vCPUs (AMD EPYC).", "Together these used 20 vCPU-hours."]}}